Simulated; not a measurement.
{"formula": "La4Sn2O", "space_group": "I4/mmm", "property": "surface energy and work function", "of": {"face": "(1 0 3)", "termination": "half a plane of La, with La at 0.11 Å and Sn at 1.55 Å beneath it as cut"}, "method": {"name": "r²SCAN on a slab", "program": "dft", "known_error": "In our r²SCAN tests on four faces of Fe and Ni, work functions were 0.25 to 1.0 eV too low, and Fe's mean surface energy matched measurement; other magnets' are untested."}, "notes": ["The slab was started in the crystal's magnetic order, and no other was tried at the face.", "The surface stress is rough: in our test on one face of a metal, it went from 0.8 to 1.9 N/m with the mesh and the thickness.", "The cut leaves half of one plane on each side, and a face that ends in a whole plane can have very different values.", "The slab is bare and stoichiometric. A learned potential (PET-OMat) chose its cut and starting positions, from which r²SCAN relaxed it. A reconstruction may have been missed, and no other thickness was tried.", "The values leave out spin–orbit coupling.", "The remaining notes are on the crystal's structure and ground state.", "r²SCAN can give a metal moments that are too large, or that the real one lacks, and can choose the wrong order."], "values": {"surface_energy_J_per_m2": 0.82, "work_function_eV": 2.3, "tensile_surface_stress_averaged_over_directions_N_per_m": 0.6, "outer_atoms_move_out_from_slab_middle_A": {"La": -0.02}}, "structure": {"cell": {"a": 4.851, "c": 17.877}, "sites": [["La", "4c", 0, 0.5, 0], ["La", "4e", 0, 0, 0.1767], ["Sn", "4e", 0, 0, 0.3624], ["O", "2a", 0, 0, 0]], "relaxed_in": "r²SCAN", "starting_structure": "a calculated one from the Alexandria database", "slab": {"atoms": 42, "thickness_A": 11.3, "surface_cell": {"a": 4.85, "b": 23.05, "gamma": 90.0}}}, "ground_state": {"method": "r²SCAN", "program": "dft", "energy_above_hull_meV_per_atom": 34, "magnetic_order": "ferromagnetic"}, "notes_on_the_results": {"notes": ["The cut breaks 17.9 La–La (3.43 to 3.98 Å), 14.3 La–Sn (3.45 to 3.50 Å) and 5.4 La–O (2.43 to 3.16 Å) bonds per nm², for the two new faces together.", "Another cut of this face gives 0.86 J/m², as the mean of its two sides."]}, "run_times": {"this_property": ["The learned potential PET-OMat, first guess at the structure, which DFT may not use (7 atoms): 7 s on 4 vCPUs (AMD EPYC).", "The learned potential PET-OMat, screening and relaxations of candidate slabs, 3 runs (at most 96 atoms): from 38 s (1 face) to 5.0 min (14 faces) on 16 vCPUs (AMD EPYC), summing to 6.8 min.", "r²SCAN relaxation in a fixed cell, 5 runs (spin-polarised, cell with vacuum): from 32 s (14 atoms, 64 k-points, 6 steps) to 5.6 min (42 atoms, 16 k-points, 7 steps) on 16 vCPUs (AMD EPYC), summing to 18 min.", "r²SCAN single point, 10 runs (spin-polarised): from 31 s (14 atoms, 144 k-points, cell with vacuum) to 4.7 min (42 atoms, 36 k-points, cell with vacuum) on 16 vCPUs (AMD EPYC), summing to 22 min.", "Together these used 13 vCPU-hours.", "These runs were for 5 cuts of its faces together."]}}